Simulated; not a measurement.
{"material": "amorphous Sb₄₀Se₃₇Te₂₃", "family": "infrared chalcogenide glasses", "design": {"base": "Sb", "second": "Te", "second_percent": 23, "third": "Se", "third_percent": 37, "fourth": null, "fourth_percent": 0}, "nominal_atomic_percent": {"Sb": 40.0, "Se": 37.0, "Te": 23.0}, "method": "A learned potential (a NEP) cooled 6 melts of about 100 atoms (starting temperature 1200 K) at 0.7 to 2.1 K/ps, under 0.3 GPa, and another, PET-MAD, annealed them. r²SCAN+rVV10 then relaxed each glass's atoms and volume at 0 K. The melts were cooled under a load, which was chosen to bring six trial glasses near their measured densities. So fast a quench leaves more disorder than a real glass has, and the composition may really crystallise or unmix. The cells were relaxed in r²SCAN+rVV10 at one k-point, without spin, first by VASP and then more tightly by our DFT code, which moved a cell's atoms by up to 0.83 Å. The density, the neighbours, the spectrum and HSE06's levels are our DFT code's, of the cells as it left them. The moduli, the formation energy and any dielectric constant are VASP's, of the cells as VASP had left them. A cell counts as relaxed if no force is over 0.15 eV/Å. A learned potential proposes how the ions follow a strain or a field, and directions in which it slides are pinned. That can leave one cell's modulus a fifth too high. The moduli are Voigt's averages, an upper bound. Neighbours are counted within 0.4 Å of the sum of their covalent radii but not across four-membered rings, and their means are over the atoms. The mean bond length averages each kind of bond's median. The formation energy is from the elements' crystals and molecules, whose runs had their own cutoff and k-meshes, with no correction. The electrons' responses are plain r²SCAN's. The spectrum is our DFT code's, of independent electrons on a 2×2×2 mesh, with the empty bands raised by HSE06's shift. Tauc's line is fitted where α is 100,000 to 400,000 per cm. The index is at 1550 nm, from that spectrum alone. The index leaves out the defects' absorption, below the Tauc gap or under 0.25 eV in r²SCAN. From that cut up to the foot of the range of Tauc's fit, or to 0.2 eV above the cut if that is higher, ε₂ is capped by a curve of Tauc's form, (1 − cut/E)², which is scaled to meet the spectrum there, so that ε₂ falls to zero with no step. That shape is a choice. The index's standard error holds the cut and the cap still. A nearly gapless cell's index can be a fifth from the others'. In plain r²SCAN the mean gap of the cells is 0.77 eV at Γ, but 0.66 eV on the spectrum's mesh, so a gap at Γ can overstate a cell's band gap.", "check_against_measurements": {"summary": "Against measurements on chalcogenide films and glasses, this method's mean error, and its root-mean-square error in a change, were: density 3% low and 4% (32 cases, and 1 with no value); Young's modulus 14% low and 20% (32 cases); index 7% high and 11% (18 cases); dielectric constant κ 4% high and 24% (8 cases, and 2 with no value); Tauc gap 22% low and 29% (27 cases). Over amorphous materials of all sorts, they were 1% high and 2% for 50 bond lengths, and 1% high and 13% for 53 coordination numbers. Between like materials the Tauc gap did no better than predicting no change. There were too few cases to judge dielectric constant κ. No formation energy or thermal conductivity was compared. The check didn't have the cap on the spectrum, or our DFT code's relaxation, spectra and levels, so the errors with those are untested.", "properties": {"density": {"bar": "met", "least_change_taken_as_resolved": "10%"}, "Young's modulus": {"bar": "missed, with an error in a change of 20%, against a bar of 13% and 44% for predicting no change", "least_change_taken_as_resolved": "22%"}, "refractive index": {"bar": "missed, with an error in a change of 11%, against a bar of 3.5% and 22% for predicting no change", "least_change_taken_as_resolved": "13%"}, "mean bond length": {"bar": "missed, with an error in a change of 2.7% among films, against a bar of 2% and 22% for predicting no change", "least_change_taken_as_resolved": "4%"}, "mean coordination number": {"bar": "missed, with an error in a change of 13% (15% among films), against a bar of 10% and 69% for predicting no change", "least_change_taken_as_resolved": "17%"}}, "failed": {"Tauc gap, between like materials": "an error in a change of 29%, against a bar of 9% and 24% for predicting no change"}}, "density_g_per_cm3": {"mean": 5.451, "standard_error": 0.026, "cells": 6}, "youngs_modulus_gpa": null, "refractive_index": {"mean": 3.763, "standard_error": 0.043, "cells": 6}, "static_dielectric_constant": {"mean": 33.103, "standard_error": 1.388, "cells": 3}, "tauc_gap_ev": {"mean": 1.079, "standard_error": 0.032, "cells": 6}, "mean_coordination": {"mean": 2.59, "standard_error": 0.02, "cells": 6}, "mean_bond_length_angstrom": {"mean": 2.733, "standard_error": 0.003, "cells": 6}, "formation_energy_ev_per_atom": {"mean": -0.113, "standard_error": 0.002, "cells": 6}, "reuss_lower_bound_on_youngs_modulus_gpa": null, "neighbours": {"Sb": {"Sb": {"number": 0.117, "median_distance_angstrom": 2.947}, "Se": {"number": 1.971, "median_distance_angstrom": 2.642}, "Te": {"number": 1.15, "median_distance_angstrom": 2.878}}, "Se": {"Sb": {"number": 2.131, "median_distance_angstrom": 2.642}}, "Te": {"Sb": {"number": 2.0, "median_distance_angstrom": 2.878}, "Se": {"number": 0.029, "median_distance_angstrom": 2.639}, "Te": {"number": 0.13, "median_distance_angstrom": 2.772}}}, "spectrum": {"note": "Near and below the gap it includes the defect states that so fast a quench leaves. There one cell's transition can dominate, and so coarse a mesh can exaggerate it. Points that those lowest transitions dominate are left out.", "photon_energy_ev": [0.1, 1.1, 1.6, 2.1, 2.6, 3.1, 3.6, 4.1], "epsilon_2": [0.0, 0.919, 5.796, 12.902, 16.898, 17.241, 15.42, 13.137]}, "each_cells_hse06_gap_between_levels_at_gamma_ev": [1.049, 0.918, 1.22, 1.308, 1.274, 0.356], "hse06_shift_of_the_spectrum_ev": 0.309, "each_cells_refractive_index": [3.872, 3.782, 3.713, 3.646, 3.664, 3.892], "notes_on_the_results": {"why_null": "Values of youngs_modulus_gpa and reuss_lower_bound_on_youngs_modulus_gpa that aren't known to be sound are left out.", "remarks": ["5 of the 6 melts showed Bragg peaks at first, and ended amorphous only when cooled again, faster.", "Cell 1 gave no response to a field. As VASP had left it, its gap in r²SCAN is under 0.25 eV, which is too narrow for a finite field.", "HSE06's highest filled and lowest empty levels at Γ may be a defect's.", "HSE06's shift is how much further apart it puts the six levels on each side of the gap, on average, than r²SCAN does.", "Tauc's line is fitted to the cells' mean r²SCAN spectrum of independent electrons, raised by HSE06's shift, where α is 100,000 to 400,000 cm⁻¹.", "The cells that have a spectrum have a mean density of 5.451 g/cm³.", "The index depends on the place and the shape of its cut. With a linear ramp from 0.2 eV below the cut to 0.2 eV above it, in place of the cap, it would be 3.781."]}, "run_times": ["melt and quench on a learned NEP in LAMMPS, and an anneal on PET-MAD-S 1.6, 6 runs (100 atoms): 1,340 to 1,721 s each on 4 vCPUs (AMD EPYC).", "r²SCAN+rVV10 relaxation in our DFT code, 6 runs (100 atoms): 85 to 462 s each on 8 vCPUs (AMD EPYC, Intel Xeon).", "r²SCAN optical spectrum and HSE06 levels in our DFT code, 6 runs (100 atoms): 125 to 226 s each on 16 vCPUs (AMD EPYC, Intel Xeon)."]}